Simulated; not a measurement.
{"formula": "Rb2TeBr4F2", "space_group": "C2/m", "property": "effective masses", "method": {"name": "r²SCAN+rVV10 without spin–orbit coupling or phonons, as the bare bands' conductivity masses, averaged over each edge's carriers at 300 K", "program": "The DFT code and BoltzTraP2 26.3.1", "known_error": "In our tests against HSE06 with spin–orbit coupling, r²SCAN's mean masses were 8% off for the electrons of 12 semiconductors and 13% off for the holes of nine, which were mostly too light."}, "notes": ["A carrier's mass is the harmonic mean over directions.", "The distance to the next band is the least at one k-point, among the states within 0.1 eV of the edge.", "Spin–orbit coupling on its heavy atoms can change the masses markedly.", "Values are capped at 50 mₑ. A heavier mass is only rough, and the interpolation's noise can make it far too light.", "Coordinates of k are in the reciprocal axes of the conventional cell.", "The remaining notes are on the crystal's structure and ground state.", "The gap of a halide in r²SCAN+rVV10 is typically 25 to 35% too narrow, by our tests.", "With spin–orbit coupling a gap in r²SCAN+rVV10 is usually too narrow, so it needn't be nearer the real one than the gap without."], "values": {"electron_mass_mₑ": 0.83, "electron_masses_by_direction_mₑ": {"along b": 0.31, "along a": 2.5, "normal to the ab plane": "over 50"}, "electron_density_of_states_mass_mₑ": 3.3, "effective_density_of_conduction_states_at_300_K_per_cm3": 1.5e+20, "conduction_bottom_at": "zone-boundary point k = (0, 0, 0.5)", "distance_to_the_next_conduction_band_eV": 0.51, "hole_mass_mₑ": 1.7, "hole_masses_by_direction_mₑ": {"along b": 0.58, "at 3° from c": 24, "at 3° from the normal to the bc plane": "over 50"}, "hole_density_of_states_mass_mₑ": 6.8, "effective_density_of_valence_states_at_300_K_per_cm3": 4.5e+20, "valence_top_at": "near k = (0.04, 0.52, −0.48)", "distance_to_the_next_valence_band_eV": 0.42}, "structure": {"cell": {"a": 11.783, "b": 7.631, "c": 5.945, "beta": 103.31}, "sites": [["Rb", "4i", 0.3266, 0, 0.6729], ["Te", "2a", 0, 0, 0], ["Br", "8j", 0.1009, 0.2586, 0.7969], ["F", "4i", 0.143, 0, 0.2732]], "relaxed_in": "r²SCAN+rVV10", "starting_structure": "a calculated one from the Alexandria database"}, "ground_state": {"method": "r²SCAN+rVV10", "program": "dft", "energy_above_hull_meV_per_atom": 72, "magnetic_order": "none"}, "notes_on_the_results": {"notes": ["Electrons, whose edge lies at the zone-boundary point k = (0, 0, 0.5): 0.31 mₑ along b, 2.52 along a and 160 normal to the ab plane, with a harmonic mean of 0.83. Their density-of-states mass, with all bands and valleys, is 3.27 mₑ. At the edge's own wavevector, the next band lies 0.64 eV higher. Among the states within 0.1 eV of the edge, that vertical distance falls to about 0.51 eV.", "Holes, whose edge lies at a point near k = (0.04, 0.52, −0.48): 0.58 mₑ along b, 23.9 at 3° from c and 130 at 3° from the normal to the bc plane, with a harmonic mean of 1.69. Their density-of-states mass, with all bands and valleys, is 6.82 mₑ. At the edge's own wavevector, the next band lies 0.57 eV lower. Among the states within 0.1 eV of the edge, that vertical distance falls to about 0.42 eV."]}, "run_times": {"this_property": ["r²SCAN+rVV10 single point with band energies, 5 runs (9 atoms, 36 k-points): from 10 s to 24 s (both of those: bands at 320 k-points) on 16 vCPUs (Intel Xeon), summing to 78 s.", "r²SCAN+rVV10 single point with band energies (9 atoms, 36 k-points, bands at 1 k-point): 9 s on 4 vCPUs (Intel Xeon).", "BoltzTraP2, band interpolation and Boltzmann transport (9 atoms, 3 bands, 569 irreducible k-points): 4 s on 4 vCPUs (AMD EPYC).", "Together these used 22 vCPU-minutes."]}}